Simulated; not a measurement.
{"formula": "TiVN2", "space_group": "P4/mmm", "property": "shifts of the vibrations at Γ with pressure", "method": {"name": "harmonic modes at Γ, from force constants by displacements in r²SCAN, in cells with 2% less and more volume, with the shape and atoms relaxed, in the same magnetic order", "program": "The DFT code, with our own scripts for the modes and their slopes", "known_error": "In our only test on a metal, Sb, the slope was nearly twice the measured one, while in 14 insulators without moments, half of 62 measured slopes, all under 10 cm⁻¹ per GPa, were met within 0.4."}, "notes": ["A Grüneisen parameter is −d ln ν/d ln V, and a slope is that times the frequency over the bulk modulus, both at zero pressure and 0 K.", "The magnetic order lowers the symmetry, and so splits some lines. Their means are given.", "In our tests, two codes' Grüneisen parameters differed by up to 0.15 for lines above 170 cm⁻¹, and mostly by up to 0.4 for those from 90 to 150, and none under 90 was compared.", "The k-points can move a metal's low modes far: in our tests a denser mesh raised one by half in one metal, and made a large imaginary one real in another.", "Wavevectors q are in the reciprocal axes of the conventional cell.", "The remaining notes are on the crystal's structure and ground state.", "r²SCAN can give a metal moments that are too large, or that the real one lacks, and can choose the wrong order."], "caution": "Some of these results are doubtful; see the notes after them.", "structure": {"cell": {"a": 2.975, "c": 4.195}, "sites": [["Ti", "1a", 0, 0, 0], ["V", "1d", 0.5, 0.5, 0.5], ["N", "1b", 0, 0, 0.5], ["N", "1c", 0.5, 0.5, 0]], "relaxed_in": "r²SCAN", "starting_structure": "an ordered model of a disordered alloy, made by putting other elements into a structure from the Materials Project or the Crystallography Open Database and relaxing it with the learned potential PET-OMat"}, "values": {"highest_mode_slope_cm-1_per_GPa": 2.8, "highest_mode_gruneisen_parameter": 1.37, "least_gruneisen_parameter_of_modes_from_50_cm-1": 0.8, "modes": [{"frequency_cm-1": 206, "symmetry": "Eu", "allowed_in": "infrared", "gruneisen_parameter": 0.8, "slope_cm-1_per_GPa": 0.6, "kinetic_energy_and_motion": "V 46%, Ti 45%"}, {"frequency_cm-1": 242, "symmetry": "A2u", "allowed_in": "infrared", "gruneisen_parameter": 1.73, "slope_cm-1_per_GPa": 1.5, "kinetic_energy_and_motion": "Ti 54%, V 44%"}, {"frequency_cm-1": 474, "symmetry": "A2u", "allowed_in": "infrared", "gruneisen_parameter": 2.38, "slope_cm-1_per_GPa": 4.0, "kinetic_energy_and_motion": "N 82%; stretches Ti–N"}, {"frequency_cm-1": 494, "symmetry": "Eu", "allowed_in": "infrared", "gruneisen_parameter": 2.01, "slope_cm-1_per_GPa": 3.5, "kinetic_energy_and_motion": "N 78%; stretches V–N and Ti–N"}, {"frequency_cm-1": 526, "symmetry": "Eu", "allowed_in": "infrared", "gruneisen_parameter": 1.87, "slope_cm-1_per_GPa": 3.5, "kinetic_energy_and_motion": "N 92%; stretches Ti–N and V–N"}, {"frequency_cm-1": 588, "symmetry": "A2u", "allowed_in": "infrared", "gruneisen_parameter": 1.37, "slope_cm-1_per_GPa": 2.8, "kinetic_energy_and_motion": "N 94%; stretches V–N"}], "bulk_modulus_GPa": 283, "percent_change_of_axes_for_1_percent_of_volume": {"a": 0.34, "c": 0.32}}, "ground_state": {"method": "r²SCAN", "program": "dft", "energy_above_hull_meV_per_atom": 25, "magnetic_order": "antiferromagnetic"}, "notes_on_the_results": {"notes": ["If it's really a metal, free electrons largely hide the infrared lines.", "Its harmonic spectrum, by frozen waves, leaves it unsettled whether any mode is imaginary. The lowest came out at 20i cm⁻¹ at q = (1/4, 1/8, 3/8).", "The remaining notes are on the crystal's structure and ground state.", "In its magnetic order, a distortion strains the crystal by up to 0.3%, which is averaged out in the structure that is given."]}, "run_times": {"this_property": ["r²SCAN relaxation in a fixed cell, 6 runs (8 atoms, 1,152 k-points, spin-polarised, 1 step): 10 to 12 s each on 16 vCPUs (AMD EPYC), summing to 65 s.", "r²SCAN finite-difference Γ-point phonons with their ground state, 3 runs (8 atoms, 1,152 k-points, spin-polarised): 3.4 to 5.9 min each on 16 vCPUs (AMD EPYC), summing to 14 min.", "Together these used 4.0 vCPU-hours."]}}